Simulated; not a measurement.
{"formula": "La3PtCu3", "space_group": "Imm2", "property": "electric field gradients and quadrupole couplings", "method": {"name": "r²SCAN", "program": "dft", "known_error": "These runs use's own PAW data, which differ from the ground state's."}, "notes": ["The gradients are for atoms at rest. Vzz is the tensor's principal value of largest size. A coupling is the size of eQVzz/h, for the isotope's tabulated quadrupole moment Q (Stone, IAEA, INDC(NDS)-0833, 2021). A site's number counts its element's sites in the structure's order.", "Spin–orbit coupling is left out, which can move the gradients at and beside Pt. In our tests it moved some heavy elements' by next to nothing, and Bi's in Bi₂Se₃ by over half.", "We haven't compared a gradient at Pt with measurement, so the known error doesn't cover it."], "values": {"sites": {"La1": {"Vzz_1e21_V_per_m2": -1.92, "asymmetry": 0.62, "isotope": "139La", "quadrupole_coupling_size_MHz": 9.56, "highest_NQR_line_MHz": 1.97}, "La2": {"Vzz_1e21_V_per_m2": 3.8, "asymmetry": 0.21, "isotope": "139La", "quadrupole_coupling_size_MHz": 18.9, "highest_NQR_line_MHz": 4.04}, "La3": {"Vzz_1e21_V_per_m2": 3.14, "asymmetry": 0.41, "isotope": "139La", "quadrupole_coupling_size_MHz": 15.6, "highest_NQR_line_MHz": 3.29}, "Pt": {"Vzz_1e21_V_per_m2": 26.0, "asymmetry": 0.38, "Vzz_axis": "along a"}, "Cu1": {"Vzz_1e21_V_per_m2": 6.23, "asymmetry": 0.3, "isotope": "63Cu", "quadrupole_coupling_size_MHz": 33.1, "highest_NQR_line_MHz": 16.8}, "Cu2": {"Vzz_1e21_V_per_m2": 5.15, "asymmetry": 0.05, "isotope": "63Cu", "quadrupole_coupling_size_MHz": 27.4, "highest_NQR_line_MHz": 13.7}, "Cu3": {"Vzz_1e21_V_per_m2": 6.63, "asymmetry": 0.2, "isotope": "63Cu", "quadrupole_coupling_size_MHz": 35.3, "highest_NQR_line_MHz": 17.8}}}, "structure": {"cell": {"a": 3.948, "b": 4.368, "c": 19.388}, "sites": [["La", "2a", 0, 0, 0], ["La", "2a", 0, 0, 0.3583], ["La", "2b", 0, 0.5, 0.1742], ["Pt", "2b", 0, 0.5, 0.6132], ["Cu", "2a", 0, 0, 0.5354], ["Cu", "2a", 0, 0, 0.8111], ["Cu", "2b", 0, 0.5, 0.7448]], "relaxed_in": "r²SCAN", "starting_structure": "a calculated one from the Alexandria database"}, "ground_state": {"method": "r²SCAN", "program": "dft", "energy_above_hull_meV_per_atom": 58, "magnetic_order": "none"}, "notes_on_the_results": {"notes": ["By Löwdin's projections in the DFT code, Pt's d orbitals hold 9.06 electrons, and dxy + dx²−y² − (dxz + dyz)/2 − dz² is 0.00, with z along the axis of Vzz. These counts move charge from anions to cations, so they compare only between sites with like neighbours, and to about 0.03 electron. A positive imbalance makes Vzz more positive, but uneven p orbitals, which aren't counted, often outweigh it.", "The gradient at Pt is what is left of large parts that cancel.", "At La1, La2, La3, Cu1, Cu2 and Cu3, a coarser mesh of k-points may change the gradient by up to a quarter, or by 0.04 × 10²¹ V/m² where it is small."]}, "run_times": {"this_property": ["r²SCAN single point with electric field gradients (7 atoms, 2,352 k-points): 4.7 min on 4 vCPUs (Intel Xeon).", "r²SCAN single point with electric field gradients on a coarser k-mesh as a check (7 atoms, 1,296 k-points): 38 s on 4 vCPUs (AMD EPYC).", "r²SCAN single point (7 atoms, 560 k-points): 60 s on 4 vCPUs (AMD EPYC).", "Together these used 25 vCPU-minutes."]}}